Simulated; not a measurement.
{"formula": "Nd2MgCu2", "space_group": "P4/mbm", "property": "plasma frequency and Fermi velocity", "method": {"name": "r²SCAN", "program": "Our DFT code and BoltzTraP2 26.3.1", "known_error": "In our tests on 28 metals, its plasma frequencies missed the measured ones by 13% in the median and were mostly too high, most of all in the magnets Fe and FeSn, at 1.7 and 2.6 times the measured."}, "notes": ["BoltzTraP2 interpolated the bands from 588 irreducible k-points. The sums over the Fermi surface are at 300 K, without spin–orbit coupling. The plasma frequency is Drude's, unscreened. All electrons are taken to have one mean free path λ, which isn't calculated. Correlations that make electrons heavier are left out.", "The remaining notes are on the crystal's structure and ground state.", "Nd is calculated as trivalent, with its 4f electrons held in the core, so their moment and levels are left out. Its PAW file is pslibrary's, regenerated with an added f projector that was set by agreement with VASP."], "values": {"plasma_frequency_eV": 3.22, "rms_fermi_velocity_1e5_m_per_s": 3.18, "resistivity_times_mean_free_path_1e-16_ohm_m2": 16.4, "lowest_plasma_frequency_eV": 3.16, "highest_plasma_frequency_eV": 3.34, "resistivity_times_mean_free_path_along_best_axis_1e-16_ohm_m2": 16.3, "resistivity_times_mean_free_path_along_worst_axis_1e-16_ohm_m2": 16.6}, "structure": {"cell": {"a": 7.859, "c": 3.767}, "sites": [["Nd", "4g", 0.1711, 0.6711, 0], ["Mg", "2b", 0, 0, 0.5], ["Cu", "4h", 0.3801, 0.8801, 0.5]], "relaxed_in": "r²SCAN", "starting_structure": "a measured one from the Crystallography Open Database"}, "ground_state": {"method": "r²SCAN", "program": "our DFT code", "energy_above_hull_meV_per_atom": 0, "magnetic_order_without_4f_moments": "none"}, "notes_on_the_results": {"notes": ["The plasma frequency is 3.16 eV in the ab plane and 3.34 along c, with a root mean square of 3.22. On their own k-mesh, these sums have 0.92 states per eV and atom at the Fermi level.", "The resistivity times λ is 16.3 × 10⁻¹⁶ Ω m² in the ab plane and 16.6 along c, with a harmonic mean of 16.4."]}, "run_times": {"this_property": ["Our DFT code, r²SCAN single point with band energies (10 atoms, 192 k-points, bands at 42 k-points): 17 s on 4 vCPUs (AMD EPYC).", "Our DFT code, r²SCAN single point with band energies, 6 runs (10 atoms, 192 k-points): from 8 s (bands at 100 k-points) to 21 s (bands at 588 k-points) on 16 vCPUs (AMD EPYC), summing to 82 s.", "BoltzTraP2, band interpolation and Boltzmann transport, 4 runs (10 atoms, 10 bands): from 3 s (42 irreducible k-points) to 5 s (588 irreducible k-points) on 4 vCPUs (Intel Xeon), summing to 15 s.", "Together these used 24 vCPU-minutes."]}}